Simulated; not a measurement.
{"conductor": "TaC (rock salt)", "boundary": "Σ27 (115)[1-10] symmetric tilt boundary", "disorientation_deg": 31.6, "series": ["The resistance of grain boundaries in TaC (rock salt): symmetric tilt about [1-10]", "The resistance of the Σ27 (115)[1-10] symmetric tilt boundary in cubic conductors"], "method": "Landauer transmission at zero bias between two semi-infinite perfect crystals, from plane-wave PAW DFT in our DFT code, in r²SCAN, PBEsol, LAK (the meta-GGA of Lebeda, Aschebrock and Kümmel) and PBEsol+SOC (with spin–orbit coupling), all on one structure. The junction's potential comes from a slab of 114 atoms, with about 15 Å or more of each crystal, k-points that span 57 Å or more, Fermi–Dirac occupations at 300 K and no search for lower electronic states. Each crystal's potential comes from a bulk run of its own. The plane waves fade out smoothly around 390 eV in r²SCAN, 390 eV in PBEsol, 570 eV in LAK and 390 eV in PBEsol+SOC. The conductance per area, G, is averaged over the electrons' energies at 300 K, with the atoms at rest, and is summed over 708 inequivalent k-points in r²SCAN, which the program refined. With G₁ and G₂ the perfect crystals' ballistic conductances, the specific resistance is 1/G − (1/G₁ + 1/G₂)/2, a formula that takes the arriving electrons' directions to be randomised. 1 fΩ m² is 10⁻¹⁵ Ω m². In r²SCAN, PBEsol, LAK and PBEsol+SOC we left out the program's second self-consistent run, at 300 K and on refined k-points.", "structure_found_by": "The clean boundary is flat, ordered and at 0 K. 1,468 trials on interatomic potentials, ranked by the learned potential PET-MAD, proposed its forms, at the crystal's own composition. r²SCAN relaxed the best in a periodic bicrystal, whose boundaries are about 13 Å apart, and this is the lowest that ended soundly, or the simplest that ties with it. It was then set between two perfect crystals at r²SCAN's lattice, which were held at the offset of that bicrystal's grains, and r²SCAN relaxed the 19 Å between them again, in a slab with about 7 Å or more of each.", "tests": "On 15 ordered grain boundaries in 11 conductors, 25 Å of each crystal in the slab changed the resistance by at most 0.5%. Relaxing a region about 10 Å thicker around each of those boundaries changed its resistance by at most 2%. As a second code, SIESTA with TBtrans repeated 200 of our smaller ordered boundaries in PBEsol, on the same structures and by the same formula. Of those, 95 had a guest, and 183 were drawn at random. It gave no result on 2 more. Our DFT code's whole resistance differed from SIESTA's by a median 1.3%, and by at most 20%.", "lab_check": "We found no usable measurement of the resistance of a boundary or fault in such a compound. On elemental metals' clean boundaries this method missed its lab check, as in earlier studies, since real polycrystals resisted up to several times as much.", "doubts": ["Some of these results are doubtful; see the notes after them."], "results": {"r²SCAN": {"specific_resistance_fOhm_m2": 1.96, "conductance_per_fOhm_m2": 0.3399, "perfect_crystal's_ballistic_conductance_per_fOhm_m2": 1.02, "percent_of_channels_reflected": 66.6, "program's_estimate_of_the_k_sum's_error_in_the_conductance_percent": 0.7}, "PBEsol": {"specific_resistance_fOhm_m2": 1.9, "conductance_per_fOhm_m2": 0.3464, "perfect_crystal's_ballistic_conductance_per_fOhm_m2": 1.01, "percent_of_channels_reflected": 65.8, "program's_estimate_of_the_k_sum's_error_in_the_conductance_percent": 0.7}, "LAK": {"specific_resistance_fOhm_m2": 1.96, "conductance_per_fOhm_m2": 0.3393, "perfect_crystal's_ballistic_conductance_per_fOhm_m2": 1.02, "percent_of_channels_reflected": 66.7, "program's_estimate_of_the_k_sum's_error_in_the_conductance_percent": 0.7}, "PBEsol+SOC": {"specific_resistance_fOhm_m2": 1.89, "conductance_per_fOhm_m2": 0.3467, "perfect_crystal's_ballistic_conductance_per_fOhm_m2": 1.01, "percent_of_channels_reflected": 65.7, "program's_estimate_of_the_k_sum's_error_in_the_conductance_percent": 0.8}}, "range_across_methods_as_percent_of_their_mean": 3.6, "resistivity_that_one_such_boundary_across_a_line_every_10_nm_would_add_uOhm_cm": {"r²SCAN": 19.6, "PBEsol": 19.0, "LAK": 19.6, "PBEsol+SOC": 18.9}, "copper_calculated_likewise": {"boundary": "Σ5 (210)[001] symmetric tilt boundary", "specific_resistance_fOhm_m2": {"r²SCAN": 0.142, "PBEsol": 0.14, "LAK": 0.146}, "this_boundary's_over_that": {"r²SCAN": 14, "PBEsol": 14, "LAK": 13}}, "the_boundary": {"about": "In r²SCAN, for the clean boundary in the periodic bicrystal. A bond joins unlike atoms within 2.79 Å. An atom is disturbed if its neighbours lie, as a root mean square, over a tenth of the shortest bond from their places in either grain.", "lattice_constants_A": [4.462, 4.462, 4.462], "energy_J_m2": 2.093, "excess_volume_A3_per_A2": 0.52, "repeat's_area_A2": 25.9, "the_boundary's_plane_is": "no mirror or glide plane", "disturbed_atoms_per_nm2": 50.3, "net_bonds_missing_per_nm2": 11.6, "shortest_distances_A": {"bicrystal": {"C–C": 1.48, "C–Ta": 2.05, "Ta–Ta": 2.96}, "bulk": {"C–C": 3.16, "C–Ta": 2.23, "Ta–Ta": 3.16}}}, "its_electrons": {"method": "r²SCAN", "percent_reflected_at_0.15_eV_below_the_Fermi_level_at_it_and_0.15_eV_above": [67, 67, 65], "least_and_most_Bader_charge_e": {"between_the_crystals": {"Ta": [1.6, 2.05], "C": [-2.06, -1.28]}, "in_the_lower_crystal": {"C": -2.01, "Ta": 2.01}}}, "structure": {"repeat_in_the_plane_A": [[3.155, 0.0, 0.0], [1.5775, 8.197, 0.0]], "lower_crystal": {"fills_the_heights_below_A": 3.542, "vectors_A": [[-3.155, 0.0, 0.0], [1.5775, -8.197, 0.0], [0.0, 3.0359, 0.8587]], "atoms_A": [["Ta", 0.789, 0.102, 3.756], ["C", 0.789, 2.531, 6.762]]}, "atoms_between_A": [["Ta", 0.789, 0.09, 3.777], ["C", 2.366, 1.623, 4.183], ["Ta", 0.789, 3.142, 4.623], ["C", 2.366, 4.654, 5.046], ["Ta", 3.944, 6.188, 5.453], ["C", 2.366, 7.693, 5.917], ["Ta", 2.366, 1.01, 6.331], ["C", 0.789, 2.535, 6.757], ["Ta", 2.366, 4.056, 7.183], ["C", 3.944, 5.573, 7.612], ["Ta", 2.366, 7.081, 8.078], ["C", 2.366, 0.411, 8.502], ["Ta", 0.789, 1.949, 8.877], ["C", 2.366, 3.463, 9.347], ["Ta", 3.944, 4.999, 9.778], ["C", 2.366, 6.508, 10.205], ["Ta", 3.944, 8.088, 10.562], ["C", 0.789, 1.313, 11.103], ["Ta", 2.366, 2.8, 11.416], ["C", 3.944, 4.362, 11.856], ["Ta", 2.366, 5.852, 12.274], ["C", 3.944, 6.501, 13.766], ["Ta", 0.789, 3.816, 13.915], ["C", 2.366, 2.351, 14.008], ["Ta", 0.789, 0.966, 14.718], ["C", 3.944, 7.543, 14.825], ["Ta", 2.366, 5.983, 15.367], ["C", 3.944, 4.497, 15.947], ["Ta", 2.366, 2.98, 16.337], ["C", 0.789, 1.416, 16.728], ["Ta", 3.944, 8.067, 17.16], ["C", 2.366, 6.583, 17.55], ["Ta", 3.944, 5.098, 18.048], ["C", 2.366, 3.556, 18.464], ["Ta", 0.789, 2.004, 18.814], ["C", 2.366, 0.502, 19.282], ["Ta", 2.366, 7.193, 19.763], ["C", 3.944, 5.669, 20.161], ["Ta", 2.366, 4.156, 20.615], ["C", 0.789, 2.624, 21.003], ["Ta", 2.366, 1.117, 21.448], ["C", 2.366, 7.798, 21.891], ["Ta", 3.944, 6.264, 22.278], ["C", 2.366, 4.757, 22.755]], "upper_crystal": {"fills_the_heights_above_A": 22.951, "vectors_A": [[3.155, 0.0, 0.0], [-1.5775, 8.197, 0.0], [0.0, -3.0359, 0.8587]], "atoms_A": [["Ta", 3.944, 8.095, 17.155], ["C", 3.944, 5.666, 20.16]]}}, "notes_on_the_results": {"doubts": ["In the transmission's longer slab r²SCAN leaves a force of 0.46 eV/Å on a relaxed atom."]}, "run_times": ["r²SCAN relaxation between two leads, in our DFT code (76 atoms): 253 s on 32 vCPUs (Intel Xeon).", "r²SCAN transmission in our DFT code (114 atoms): 1,774 s on 32 vCPUs (AMD EPYC 9755).", "PBEsol transmission in our DFT code (114 atoms): 863 s on 32 vCPUs (Intel Xeon).", "LAK transmission in our DFT code (114 atoms): 3,409 s on 32 vCPUs (Intel Xeon).", "PBEsol+SOC transmission in our DFT code (114 atoms): 401 s on one H100."]}